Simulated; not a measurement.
{"formula": "Y4Zr3O12", "space_group": "P-1", "property": "point defect", "of": {"defect": "Mg on Y's site", "site": ["Y", "2i", 0.3027, 0.1345, 0.6097]}, "method": {"name": "HSE06 supercell at one k-point, with the atoms held where r²SCAN left them after a search in PBEsol, and corrected for its size", "program": "VASP 6.6.1, with our DFT code for the band gap and the permittivities, and pydefect 0.10.1 for the correction", "known_error": "Only two deep acceptors' levels were checked, which were 0.06 and 0.13 eV deeper than measured; it binds localised holes less deeply than our study in r²SCAN, by up to 2 eV in the widest gaps."}, "notes": ["This Mg has no valence electron left to give once the defect's charge is −1, so at +1 the further holes are on the host's atoms. Only the nearest neighbours are listed, so longer bonds may be left out.", "The remaining notes are on the crystal's structure and ground state.", "The gap in r²SCAN is typically 20 to 30% too narrow, by our tests."], "caution": "Some of these results are doubtful; see the notes after them.", "values": {"host_band_gap_eV": 5.83, "stable_charges": [2, 1, -1], "transition_levels": [{"charges": "+2/+1", "above_valence_band_eV": 0.71, "below_conduction_band_eV": 5.12}, {"charges": "+1/-1", "above_valence_band_eV": 1.06, "below_conduction_band_eV": 4.77}]}, "structure": {"cell": {"a": 6.318, "b": 6.37, "c": 6.552, "alpha": 99.88, "beta": 98.48, "gamma": 99.61}, "sites": [["Y", "2i", 0.3027, 0.1345, 0.6097], ["Y", "2i", 0.3871, 0.6996, 0.8659], ["Zr", "1a", 0, 0, 0], ["Zr", "2i", 0.1518, 0.6025, 0.3301], ["O", "2i", 0.0224, 0.6788, 0.8823], ["O", "2i", 0.0787, 0.9126, 0.3046], ["O", "2i", 0.1716, 0.4303, 0.5746], ["O", "2i", 0.3138, 0.0662, 0.9406], ["O", "2i", 0.4114, 0.8115, 0.5657], ["O", "2i", 0.4137, 0.5837, 0.1795]], "relaxed_in": "r²SCAN", "starting_structure": "a calculated one from the Materials Project"}, "ground_state": {"method": "r²SCAN", "program": "our DFT code", "energy_above_hull_meV_per_atom": 0, "magnetic_order": "none"}, "notes_on_the_results": {"notes": ["Charges from +3 to −1 were calculated, in a supercell of 76 atoms whose images lie 9.7 Å apart. There, at one mean-value k-point, away from Γ, VASP relaxed 19 defect structures with PBEsol, and then, with r²SCAN, the best at each charge that the defect held. A relaxation stops, often at its first step in the second functional, once it is predicted to gain under 4 meV more in the first or 8 meV in the second, and that gain is counted. One that runs out of steps may have up to 50 meV left. The size correction (after Kumagai and Oba) uses a static permittivity of 17 to 22 by axis. Of two sites it is on the one that is lowest at a charge of −1, by 0.12 eV in PBEsol. Its other charges were started only there, and on another site its levels may differ.", "VASP then ran HSE06 on four of the defect's structures and on the perfect cell, with the atoms held. Those are the states that were stable in r²SCAN or might become so, and the hybrid hasn't tested any other charge. The valence-band top is the perfect cell's highest level, moved by r²SCAN's step from its k-point to the true top, and the gap of 5.8 eV is HSE06's by our DFT code.", "As the Fermi level rises through the gap, the defect's charge goes from +2 to +1, then −1. (+2/+1) lies 0.71 eV above the valence-band top and 5.12 eV below the conduction-band bottom. (+1/−1) lies 1.06 eV above the valence-band top and 4.77 eV below the conduction-band bottom. It takes more than one electron at once (negative U), and there the charge 0 lies 0.31 eV higher.", "Counting from the valence-band top, the study from r²SCAN's energies, in the same gap, has (+2/0) at 0.88 eV; (0/−1) at 1.09 eV. That study's energy at a charge of 0 isn't plain r²SCAN's, whose self-interaction tends to spread a carrier. The trapped hole's energy is taken from its orbital, as calculated in the same structure without that carrier.", "At a charge of −1, it has 6 O at 2.11 to 2.40 Å, where Y had 7 O at 2.21 to 2.54 Å (of which 1 O is now 2.93 Å away). At a charge of +1, it has 5 O at 1.94 to 2.27 Å, where Y had 7 O at 2.21 to 2.54 Å (of which 2 O are now 2.63 to 2.80 Å away), and lies 0.4 Å off the site, and one O atom has moved 1.3 Å off its site, and two O have formed a bond of 1.52 Å. At a charge of +2, with one unpaired electron and 78% of the atoms' spin on two O, it has 5 O at 1.96 to 2.24 Å, where Y had 7 O at 2.21 to 2.54 Å (of which 2 O are now 2.82 Å away), and lies 0.5 Å off the site, and one O atom has moved 1.6 Å off its site, and two O have formed a bond of 1.44 Å.", "At a charge of +2, HSE06 leaves a force of 1.8 eV/Å, net of any in the perfect cell, on an atom, so that state might gain up to some tenths of an eV by relaxing. With self-interaction taken out, the study in r²SCAN traps a hole 1.09 eV from the valence-band top, at a charge of 0. Methods can differ by half an eV or more on such a carrier, even on one structure.", "HSE06 often makes so wide a gap too narrow, by a few tenths of an eV or, in the widest, by over 2 eV, so levels may lie further from one edge or both than is given, and one just inside the true gap may be missed."]}, "run_times": {"this_property": ["Our DFT code, r²SCAN single point (19 atoms, 48 k-points): 14 s on 4 vCPUs (Intel Xeon).", "Our DFT code, HSE06 single point with band energies (19 atoms, 3×3×3 k-mesh, bands at 8 k-points): 1.9 min on 16 vCPUs (Intel Xeon).", "Our DFT code, r²SCAN single point with band energies (19 atoms, 100 k-points, bands at 4 k-points): 33 s on 4 vCPUs (Intel Xeon Platinum 8488C).", "Our DFT code, r²SCAN DFPT Γ-point phonons, permittivity and Born charges with their ground state (19 atoms, 48 k-points, further k-points of its own for the field's response): 32 s on 16 vCPUs (AMD EPYC).", "pydefect, finite-size charge corrections, 33 runs: 2 to 3 s each on 4 vCPUs (AMD EPYC), summing to 81 s.", "Its runs, timed or not, include those on the perfect crystal, and the semilocal search for the defect's structures."]}}